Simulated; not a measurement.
{"formula": "CsTlTcBr6", "space_group": "C2", "property": "magnetic ground state among collinear orders", "method": {"name": "r²SCAN+rVV10", "program": "dft", "known_error": "On insulators without a U in our tests, it told rightly whether a magnet has a net moment or is an antiferromagnet in 124 of 135, missed measured ordered moments by 0.4 μB on average, and gave an order to 9 of 22 that really have none. Its competing phases and elements may have used any of our builds. Put on one zero, their energies agreed within 0.13 meV per atom in nine of ten, but about one magnetic run in fifty ended in another state."}, "notes": ["The moments are spins alone, and a site's is that within a sphere whose radius is about 0.4 of its atom's shortest bond. That holds only a third to three quarters of a 4d or 5d ion's spin.", "A label such as Br2 counts that element's sites, in the structure's order.", "The values with spin–orbit coupling rest on a further run, with no atom moved and the spins started along c. All the others leave it out.", "Without a U, the gap in r²SCAN+rVV10 of a compound with moments on an open d shell can be several times too narrow."], "caution": "Some of these results are doubtful; see the notes after them.", "values": {"magnetic_order": "antiferromagnetic", "kind_of_order_is_decided_in_this_method": true, "net_moment_μB_per_formula_unit": 0.0, "site_moments_μB": {"Tc": [2.14, -2.14], "Br2": [0.03, -0.03], "Br1": [0.03, -0.03], "Br3": [0.04, -0.04]}, "with_spin_orbit": {"sizes_of_spin_moments_μB": {"Tc": 2.13}}, "without_it_on_the_same_k_points": {"sizes_of_spin_moments_μB": {"Tc": 2.14}}, "list_of_orders": [{"order": "the ground state's order (spins opposed in all of the Tc–Tc pairs at 6.76 Å and 2/3 at 7.84 Å)", "energy_meV_per_magnetic_atom": -13.8}, {"order": "spins opposed in none of the Tc–Tc pairs at 6.76 Å and 2/3 at 7.84 Å", "energy_meV_per_magnetic_atom": -10.3}, {"order": "spins opposed in all of the Tc–Tc pairs at 6.76 Å and none at 7.84 Å", "energy_meV_per_magnetic_atom": -3.8}, {"order": "parallel spins", "energy_meV_per_magnetic_atom": 0}]}, "structure": {"cell": {"a": 7.099, "b": 14.418, "c": 6.958, "beta": 95.28}, "sites": [["Cs", "2a", 0, 0, 0], ["Tl", "2b", 0, 0.3565, 0.5], ["Tc", "2b", 0, 0.6728, 0.5], ["Br", "4c", 0.1049, 0.549, 0.2772], ["Br", "4c", 0.1079, 0.7949, 0.2747], ["Br", "4c", 0.1809, 0.1768, 0.3104]], "relaxed_in": "r²SCAN+rVV10", "starting_structure": "a calculated one from the Alexandria database"}, "ground_state": {"method": "r²SCAN+rVV10", "program": "dft", "energy_above_hull_meV_per_atom": 129}, "notes_on_the_results": {"notes": ["By their coarse meshes of k-points, the list's energies can be several meV off.", "The crystal's relaxation began in space group P312 with 9 atoms in the primitive cell, and didn't keep that symmetry.", "Spins are opposed in all of the Tc–Tc pairs at 6.96 Å and in none at 7.10 Å. With its spins parallel, the net moment is 3.00 μB per formula unit, which counts the spin outside the spheres too.", "This is the lowest state found from five collinear starts. The list's distances and energies, per Tc, are from rougher runs with fewer k-points, on the structure to which parallel spins first relaxed. With the two compared states relaxed and with the full k-points, this state lies 13.6 meV per Tc below parallel spins. The list leaves out the state without moments, which lies at +1374.", "Parallel spins gain 14.3 meV per Tc by a distortion that changes the crystal's symmetry, to which an opposed order led, and the comparison allows for that."]}}